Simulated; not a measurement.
{"material": "La₂Sn₅ on InP(001)", "family": "metallic compounds on III–V and II–VI semiconductors", "design": {"semiconductor": "InP", "face": "(001)", "contact": "La2Sn5"}, "name": "La₂Sn₅ on InP(001)", "semiconductor": "InP", "semiconductor_face": "(001)", "contact": "La2Sn5", "contact_structure": "relaxed from COD 1563209", "contact_space_group": "Cmmm", "spin": "none, so any magnetic order is left out", "terminating_element": null, "segregated_element": null, "method": "Periodic cells of alternating semiconductor and contact, each with two interfaces and its own orientation of the contact, which takes the strain. The learned potential PET-MAD chose each cell's endings and arrangement. Our DFT code then relaxed all but the semiconductor's middle in r²SCAN (PAW, 480 eV). A barrier joins r²SCAN's Fermi level to the bulk's HSE06 band edges through the electrostatic potential in that middle, with spin–orbit coupling in the valence edge. It and the interface energy are means of the cell's two interfaces. The interface energy is against the bulk semiconductor and the strained contact, whose strain energy is the learned potential's, at the chemical potentials given, which are in the middle of any range that is left free, and against the pure element for any added atoms. That with no reservoir has each cell at the potentials that favour it least, of those that the two crystals allow. A relaxation has settled once its forces are under 0.12 eV/Å and the next step promises under 0.03 eV, or once they are under 0.35 eV/Å and two steps have gained under 0.03 eV.", "check_against_measurements": {"summary": "This method failed its comparison with measurements on such contacts. Against 47 published barriers of cleanly laid contacts on III–V crystals, nearly all pure metals and two on an antimony-covered face, it was 0.30 eV off (root mean square), and 0.19 eV too low on average. The difference between two contacts on one crystal was 0.22 eV off, which is worse than the 0.17 eV of predicting none, though the difference between two semiconductors under one metal did beat that. These compounds, the ordered alloys and interface energies are unchecked. So these values are this method's, and aren't known to be a real contact's.", "properties": {}}, "notes": ["every interface is clean and at 0 K; the search lets the outer 3 to 4 Å of each crystal mix, which for a reactive metal can take up most or all of the contact, as that may be only 11 Å thick", "the search is short and can miss the lowest arrangement, and the barriers have no image lowering or band bending", "the k-mesh is shifted to leave out the zone's centre, so states at a band's very edge aren't sampled; a negative barrier means that the Fermi level lies in the band, and its size is rough", "VASP supplied the band edges' small steps from the k-mesh to the true extrema, and the spin–orbit shift"], "caution": "Some of these results are doubtful; see the notes after them.", "electron_barrier_eV": -0.17, "hole_barrier_eV": 1.5, "hse06_band_gap_eV": 1.34, "interface_energy_J_per_m2": -0.05, "interface_energy_with_no_reservoir_J_per_m2": 0.8, "values_are": "means over the cells", "cells_without_a_result": 0, "barrier_standard_error_eV": 0.22, "barrier_standard_error_is": "from the difference between a cell's two interfaces", "chemical_potentials_against_the_elements_eV": {"In": -0.38, "P": -0.38, "La": -1.29, "Sn": -0.51}, "cells": [{"contact_face": "(010)", "contact_strains_percent": [0.6, -1.0], "area_angstrom2": 87.1, "formula": "In40La25P46Sn49", "electron_barrier_eV": -0.17, "hole_barrier_eV": 1.5, "interface_energy_J_per_m2": -0.05, "rough_electron_barriers_at_the_semiconductors_upper_and_lower_faces_from_the_field_in_its_middle_eV": [-0.39, 0.05], "k_mesh": [4, 4, 1], "largest_force_eV_per_angstrom": 0.044, "relaxation_settled": true, "thickest_mixed_layer_angstrom": 0.7, "contact_atoms": 74, "contact_atoms_over_3.6_angstrom_from_the_semiconductors": 62, "structure_from_the_learned_potential": {"lattice_angstrom": [[4.174, 8.349, 0.0], [-8.349, 4.174, 0.0], [-0.778, -2.056, 49.711]], "species": ["Sn", "Sn", "Sn", "Sn", "Sn", "Sn", "Sn", "Sn", "La", "La", "La", "Sn", "La", "P", "P", "P", "P", "P", "In", "In", "In", "In", "In", "P", "P", "P", "P", "P", "In", "In", "In", "In", "In", "P", "P", "P", "P", "P", "In", "In", "In", "In", "In", "P", "P", "P", "P", "P", "In", "In", "In", "In", "In", "P", "P", "P", "P", "P", "In", "In", "In", "In", "In", "P", "P", "P", "P", "P", "In", "In", "In", "In", "In", "P", "P", "P", "P", "P", "In", "In", "In", "In", "In", "P", "P", "P", "P", "P", "In", "In", "In", "In", "In", "P", "P", "P", "P", "P", "La", "La", "La", "La", "La", "P", "Sn", "Sn", "Sn", "Sn", "Sn", "Sn", "Sn", "Sn", "Sn", "Sn", "Sn", "Sn", "La", "La", "La", "La", "Sn", "Sn", "Sn", "Sn", "Sn", "Sn", "Sn", "Sn", "La", "La", "La", "La", "Sn", "Sn", "Sn", "Sn", "Sn", "Sn", "Sn", "Sn", "Sn", "Sn", "Sn", "Sn", "La", "La", "La", "La", "Sn", "Sn", "Sn", "Sn", "Sn", "Sn", "Sn", "Sn", "La", "La", "La", "La"], "cartesian_positions_angstrom": [[0.388, 7.947, -16.017], [-2.0, 2.004, -15.769], [-7.079, 6.149, -15.74], [-4.268, 7.501, -15.765], [-3.851, 4.294, -15.758], [-2.413, 11.039, -15.793], [2.774, 6.081, -15.717], [-0.192, 4.896, -15.649], [3.853, 8.321, -13.581], [-1.979, 8.408, -13.319], [-6.246, 8.26, -13.118], [-5.34, 4.206, -13.204], [-1.968, 4.125, -12.95], [-0.063, 6.308, -12.046], [-4.207, 2.065, -12.026], [-4.067, 6.297, -11.974], [-4.141, 10.138, -11.92], [0.009, 2.258, -11.812], [2.039, 6.288, -10.426], [-2.081, 10.444, -10.356], [-2.123, 2.022, -10.319], [-6.196, 6.241, -10.302], [-1.987, 6.307, -10.267], [2.079, 8.309, -8.875], [-6.254, 4.158, -8.876], [-2.116, 4.157, -8.882], [2.093, 4.209, -8.896], [-2.067, 8.382, -8.822], [0.009, 8.332, -7.348], [-4.181, 4.179, -7.368], [-4.188, 8.372, -7.383], [0.004, 0.003, -7.391], [-0.001, 4.157, -7.412], [-4.168, 2.085, -5.908], [-4.178, 6.274, -5.918], [-4.174, 10.449, -5.911], [-0.001, 2.085, -5.922], [0.003, 6.232, -5.913], [2.087, 6.262, -4.428], [-2.087, 2.087, -4.428], [-2.087, 6.262, -4.428], [-2.087, 10.436, -4.428], [-6.262, 6.262, -4.428], [2.087, 8.349, -2.952], [-2.087, 4.174, -2.952], [-2.087, 8.349, -2.952], [-6.262, 4.174, -2.952], [2.087, 4.174, -2.952], [-4.174, 8.349, -1.476], [0.0, 0.0, -1.476], [0.0, 4.174, -1.476], [0.0, 8.349, -1.476], [-4.174, 4.174, -1.476], [-4.174, 10.436, 0.0], [0.0, 2.087, 0.0], [0.0, 6.262, 0.0], [-4.174, 2.087, 0.0], [-4.174, 6.262, 0.0], [-2.087, 6.262, 1.476], [-2.087, 10.436, 1.476], [-6.262, 6.262, 1.476], [2.087, 6.262, 1.476], [-2.087, 2.087, 1.476], [-2.087, 8.349, 2.952], [-6.262, 4.174, 2.952], [2.087, 4.174, 2.952], [2.087, 8.349, 2.952], [-2.087, 4.174, 2.952], [0.0, 4.174, 4.428], [0.0, 8.349, 4.428], [-4.174, 4.174, 4.428], [-4.174, 8.349, 4.428], [0.0, 0.0, 4.428], [-0.007, 6.264, 5.936], [-4.192, 2.086, 5.925], [-4.146, 6.254, 5.929], [-4.192, 10.443, 5.928], [0.013, 2.087, 5.92], [-6.237, 6.239, 7.359], [2.072, 6.268, 7.39], [-2.089, 2.099, 7.342], [-2.075, 6.271, 7.418], [-2.112, 10.447, 7.379], [-6.229, 8.323, 8.844], [-2.149, 8.38, 8.902], [2.094, 8.383, 8.872], [-2.077, 4.15, 8.892], [-6.26, 4.176, 8.911], [-0.024, 8.579, 10.252], [0.058, 3.934, 10.27], [-4.156, 4.218, 10.347], [-4.186, 12.506, 10.351], [-4.235, 8.374, 10.403], [0.071, 6.247, 11.617], [-4.143, 6.281, 12.082], [-4.195, 10.478, 12.081], [-4.176, 2.111, 12.094], [0.01, 2.058, 12.094], [2.017, 8.268, 13.106], [-2.005, 4.163, 13.089], [-6.177, 4.284, 13.092], [-2.124, 8.403, 13.12], [2.048, 4.268, 13.474], [-0.12, 6.353, 13.803], [-4.045, 7.57, 15.825], [-6.953, 6.122, 15.842], [-3.626, 4.251, 15.889], [-2.179, 11.082, 15.916], [3.125, 6.398, 15.841], [-2.073, 1.584, 15.94], [-0.311, 4.505, 16.026], [-0.752, 8.452, 16.054], [1.049, 7.344, 18.292], [-3.129, 9.418, 18.379], [-1.062, 3.152, 18.725], [-5.253, 5.277, 18.455], [-2.116, 6.284, 18.343], [2.088, 4.226, 18.406], [-0.016, 10.527, 18.61], [4.158, 8.387, 18.356], [0.013, 5.352, 20.85], [-4.166, 7.343, 20.852], [2.07, 9.319, 20.901], [-2.158, 11.549, 20.882], [-3.127, 4.287, 20.925], [1.036, 2.116, 20.878], [-1.096, 8.352, 20.845], [3.144, 6.317, 20.85], [-2.081, 6.322, 23.32], [2.066, 4.228, 23.254], [-0.02, 10.48, 23.247], [4.166, 8.407, 23.322], [-1.06, 3.186, 23.506], [-5.221, 5.271, 23.522], [1.041, 7.36, 23.535], [-3.144, 9.446, 23.5], [-3.147, 4.212, 25.777], [1.037, 2.154, 25.806], [-1.061, 8.429, 25.793], [3.123, 6.297, 25.779], [0.006, 5.255, 25.831], [-4.197, 7.36, 25.78], [2.068, 9.454, 25.806], [-2.08, 11.531, 25.802], [-2.122, 6.322, 28.123], [2.125, 4.228, 28.171], [-0.006, 10.499, 28.154], [4.158, 8.376, 28.137], [-1.053, 3.186, 28.75], [-5.2, 5.248, 28.939], [1.034, 7.368, 28.867], [-3.152, 9.454, 28.961], [0.004, 5.272, 30.71], [-4.164, 7.35, 31.035], [2.082, 9.433, 30.872], [-2.099, 11.533, 30.882], [-3.043, 4.213, 31.743], [1.036, 2.1, 31.501], [-1.043, 8.419, 31.534], [3.06, 6.313, 31.721]]}, "structure_relaxed_in_r2scan": {"lattice_angstrom": [[4.174, 8.349, 0.0], [-8.349, 4.174, 0.0], [-0.828, -2.002, 49.861]], "species": ["Sn", "Sn", "Sn", "Sn", "Sn", "Sn", "Sn", "Sn", "La", "La", "La", "Sn", "La", "P", "P", "P", "P", "P", "In", "In", "In", "In", "In", "P", "P", "P", "P", "P", "In", "In", "In", "In", "In", "P", "P", "P", "P", "P", "In", "In", "In", "In", "In", "P", "P", "P", "P", "P", "In", "In", "In", "In", "In", "P", "P", "P", "P", "P", "In", "In", "In", "In", "In", "P", "P", "P", "P", "P", "In", "In", "In", "In", "In", "P", "P", "P", "P", "P", "In", "In", "In", "In", "In", "P", "P", "P", "P", "P", "In", "In", "In", "In", "In", "P", "P", "P", "P", "P", "La", "La", "La", "La", "La", "P", "Sn", "Sn", "Sn", "Sn", "Sn", "Sn", "Sn", "Sn", "Sn", "Sn", "Sn", "Sn", "La", "La", "La", "La", "Sn", "Sn", "Sn", "Sn", "Sn", "Sn", "Sn", "Sn", "La", "La", "La", "La", "Sn", "Sn", "Sn", "Sn", "Sn", "Sn", "Sn", "Sn", "Sn", "Sn", "Sn", "Sn", "La", "La", "La", "La", "Sn", "Sn", "Sn", "Sn", "Sn", "Sn", "Sn", "Sn", "La", "La", "La", "La"], "cartesian_positions_angstrom": [[0.428, 7.878, -16.04], [-2.023, 1.945, -15.764], [-7.011, 6.149, -15.738], [-4.217, 7.466, -15.764], [-3.89, 4.26, -15.78], [-2.373, 10.993, -15.786], [2.772, 6.074, -15.677], [-0.1, 4.842, -15.664], [3.937, 8.33, -13.593], [-2.009, 8.46, -13.307], [-6.236, 8.26, -13.144], [-5.3, 4.194, -13.204], [-1.91, 4.153, -13.009], [-0.092, 6.322, -12.01], [-4.209, 2.058, -11.972], [-4.057, 6.328, -11.944], [-4.161, 10.15, -11.886], [-0.007, 2.277, -11.784], [2.011, 6.302, -10.429], [-2.088, 10.471, -10.354], [-2.139, 2.048, -10.31], [-6.202, 6.238, -10.316], [-2.006, 6.303, -10.256], [2.063, 8.321, -8.864], [-6.265, 4.174, -8.847], [-2.124, 4.168, -8.839], [2.078, 4.209, -8.889], [-2.081, 8.392, -8.817], [-0.009, 8.338, -7.354], [-4.184, 4.187, -7.356], [-4.198, 8.376, -7.396], [-0.014, 0.007, -7.39], [-0.003, 4.158, -7.409], [-4.172, 2.088, -5.893], [-4.182, 6.287, -5.902], [-4.176, 10.45, -5.9], [-0.003, 2.087, -5.905], [0.001, 6.239, -5.901], [2.087, 6.262, -4.428], [-2.087, 2.087, -4.428], [-2.087, 6.262, -4.428], [-2.087, 10.436, -4.428], [-6.262, 6.262, -4.428], [2.087, 8.349, -2.952], [-2.087, 4.174, -2.952], [-2.087, 8.349, -2.952], [-6.262, 4.174, -2.952], [2.087, 4.174, -2.952], [-4.174, 8.349, -1.476], [0.0, 0.0, -1.476], [0.0, 4.174, -1.476], [0.0, 8.349, -1.476], [-4.174, 4.174, -1.476], [-4.174, 10.436, 0.0], [0.0, 2.087, 0.0], [0.0, 6.262, 0.0], [-4.174, 2.087, 0.0], [-4.174, 6.262, 0.0], [-2.087, 6.262, 1.476], [-2.087, 10.436, 1.476], [-6.262, 6.262, 1.476], [2.087, 6.262, 1.476], [-2.087, 2.087, 1.476], [-2.087, 8.349, 2.952], [-6.262, 4.174, 2.952], [2.087, 4.174, 2.952], [2.087, 8.349, 2.952], [-2.087, 4.174, 2.952], [0.0, 4.174, 4.428], [0.0, 8.349, 4.428], [-4.174, 4.174, 4.428], [-4.174, 8.349, 4.428], [0.0, 0.0, 4.428], [-0.002, 6.264, 5.914], [-4.187, 2.088, 5.903], [-4.14, 6.256, 5.905], [-4.186, 10.445, 5.905], [0.026, 2.089, 5.901], [-6.223, 6.245, 7.357], [2.08, 6.276, 7.381], [-2.08, 2.104, 7.332], [-2.069, 6.278, 7.407], [-2.105, 10.454, 7.371], [-6.212, 8.334, 8.82], [-2.142, 8.388, 8.861], [2.094, 8.389, 8.831], [-2.052, 4.158, 8.852], [-6.235, 4.182, 8.878], [-0.025, 8.556, 10.247], [0.079, 3.976, 10.271], [-4.122, 4.212, 10.328], [-4.176, 12.524, 10.313], [-4.212, 8.375, 10.396], [0.116, 6.271, 11.588], [-4.117, 6.269, 12.026], [-4.158, 10.501, 12.018], [-4.155, 2.12, 12.039], [0.04, 2.066, 12.032], [2.056, 8.259, 13.072], [-1.968, 4.188, 13.092], [-6.179, 4.311, 13.07], [-2.103, 8.403, 13.124], [2.046, 4.283, 13.439], [-0.101, 6.393, 13.756], [-4.098, 7.467, 15.807], [-7.122, 6.121, 15.805], [-3.54, 4.19, 15.897], [-2.187, 11.13, 15.878], [3.116, 6.36, 15.845], [-2.091, 1.427, 16.0], [-0.289, 4.565, 16.008], [-0.852, 8.43, 16.064], [1.037, 7.353, 18.357], [-3.15, 9.414, 18.268], [-1.078, 3.143, 18.714], [-5.24, 5.272, 18.41], [-2.105, 6.267, 18.339], [2.07, 4.21, 18.366], [-0.028, 10.517, 18.586], [4.163, 8.39, 18.388], [-0.021, 5.27, 20.898], [-4.168, 7.384, 20.87], [2.06, 9.362, 20.932], [-2.166, 11.515, 20.905], [-3.211, 4.308, 20.94], [1.086, 2.109, 20.897], [-1.066, 8.339, 20.887], [3.088, 6.314, 20.876], [-2.093, 6.308, 23.368], [2.058, 4.22, 23.344], [-0.026, 10.486, 23.32], [4.163, 8.403, 23.356], [-1.068, 3.173, 23.527], [-5.234, 5.265, 23.622], [1.033, 7.352, 23.494], [-3.154, 9.436, 23.547], [-3.109, 4.192, 25.841], [0.993, 2.152, 25.866], [-1.053, 8.41, 25.82], [3.132, 6.304, 25.832], [-0.02, 5.238, 25.842], [-4.19, 7.367, 25.831], [2.072, 9.451, 25.84], [-2.106, 11.515, 25.842], [-2.113, 6.329, 28.206], [2.11, 4.221, 28.245], [-0.014, 10.476, 28.213], [4.154, 8.375, 28.226], [-1.054, 3.187, 28.847], [-5.208, 5.238, 28.978], [1.033, 7.353, 29.028], [-3.156, 9.457, 29.068], [-0.031, 5.271, 30.837], [-4.179, 7.324, 31.049], [2.072, 9.447, 30.965], [-2.098, 11.545, 30.944], [-3.085, 4.189, 31.837], [1.043, 2.117, 31.638], [-1.067, 8.411, 31.662], [3.066, 6.309, 31.866]]}}], "notes_on_the_results": {"notes": ["in cell 1 the two interfaces together are rich in the semiconductor's anions, as the search could choose among a face's endings and add atoms; a real contact with fewer to draw on could have another barrier", "at electron barriers under 0.09 eV the Fermi level is inside r²SCAN's own conduction band, whose electrons may hold the barrier up", "a negative interface energy may mean that the two crystals gain by reacting, or may come from where a free chemical potential was put in its range. The barrier is that of the arrangements found, and another search could give a different one", "the search could add or remove atoms at the chemical potentials given, as if from a reservoir, and the interface energy includes what that gained; had the two crystals been their only source, with pure elements left over, the same cells would give 0.80 J/m², or less if those elements reacted in turn"]}, "run_times": ["structure search with the learned potential PET-MAD (160 atoms): 913 s on 16 vCPUs (AMD EPYC).", "r²SCAN relaxation in our DFT code (160 atoms): 329 s on 16 vCPUs (Intel Xeon).", "r²SCAN single point in our DFT code (160 atoms): 739 s on 60 vCPUs (AMD EPYC)."]}